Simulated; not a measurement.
{"formula": "MnGa2TeSe3", "space_group": "P1", "property": "dielectric response", "method": {"name": "r²SCAN+rVV10 finite displacements for the vibrations and the Born charges, by forces and Berry phases, and PBEsol+U (U = 3.9 eV on Mn) perturbation theory for the electronic permittivity, at 0 K, in its magnetic order", "program": "dft", "known_error": "In our tests on magnetic insulators, nearly all with a U, PBEsol's electronic permittivity on its own structures was typically 17% above the measured one (17 crystals, whose mean errors ran from 5 to 40%), and in CrN, where it stood in as it does here, both permittivities were about 35% above those of one measured film."}, "notes": ["The indices and the reflectance, at normal incidence, hold well below the gap and above the vibrations, and the polarisability is by Clausius and Mossotti's relation. A single permittivity is a mean over directions, and the single index and the reflectance follow from the mean electronic permittivity. The principal indices are listed lowest first, and the birefringence is their spread.", "Tensors have x along a and y in the plane of a and b, and a Born tensor is that of the atom at its site's listed position, with a row for each direction of the field. An element's sites are numbered in the structure's order.", "The listed frequencies are harmonic, at Γ and transverse, with each degenerate set given once. Stability away from Γ wasn't calculated.", "The static permittivity is for a cell that keeps its shape, so it leaves out any part from a piezoelectric strain.", "The values leave out spin–orbit coupling.", "The remaining notes are on the crystal's structure and ground state.", "Without a U, the gap in r²SCAN+rVV10 of a compound with moments on an open d shell can be several times too narrow.", "r²SCAN+rVV10 can choose the wrong magnetic order, or give one to a crystal that really has none."], "caution": "Some of these results are doubtful; see the notes after them.", "structure": {"cell": {"a": 5.723, "b": 5.824, "c": 6.787, "alpha": 113.96, "beta": 114.34, "gamma": 90.85}, "sites": [["Mn", "1a", 0, 0, 0], ["Ga", "1a", 0.5281, 0.4875, 0.012], ["Ga", "1a", 0.7842, 0.2587, 0.5209], ["Te", "1a", 0.3974, 0.8602, 0.2925], ["Se", "1a", 0.156, 0.1219, 0.7491], ["Se", "1a", 0.626, 0.6048, 0.7459], ["Se", "1a", 0.9085, 0.3944, 0.2776]], "relaxed_in": "r²SCAN+rVV10", "starting_structure": "a calculated one from the Open Quantum Materials Database"}, "values": {"static_permittivity": 10.7, "electronic_permittivity": 7.93, "ionic_permittivity": 2.79, "refractive_index": 2.82, "principal_refractive_indices": [2.783, 2.797, 2.868], "birefringence": 0.085, "reflectance_below_the_gap": 0.226, "electronic_polarisability_Å3_per_formula_unit": 30.6, "static_permittivity_tensor": [[10.5, 0, -0.1], [0, 10.4, 0.1], [-0.1, 0.1, 11.3]], "electronic_permittivity_tensor": [[7.84, 0.07, -0.16], [0.07, 7.83, -0.08], [-0.16, -0.08, 8.13]], "born_charges_e": [{"site": "Mn", "mean": 1.91, "tensor": [[1.96, -0.33, -0.03], [0.37, 2.13, 0], [0.05, -0.03, 1.63]]}, {"site": "Ga1", "mean": 2.63, "tensor": [[2.66, 0.52, -0.02], [-0.58, 2.63, -0.01], [-0.03, 0.11, 2.59]]}, {"site": "Ga2", "mean": 2.62, "tensor": [[2.43, -0.31, 0.03], [0.31, 2.48, 0], [-0.03, 0.05, 2.96]]}, {"site": "Te", "mean": -1.39, "tensor": [[-1.19, 0.44, -0.5], [0.38, -1.58, -0.29], [-0.39, -0.31, -1.39]]}, {"site": "Se1", "mean": -1.93, "tensor": [[-2.07, -0.4, -0.4], [-0.43, -1.76, 0.23], [-0.45, 0.22, -1.97]]}, {"site": "Se2", "mean": -1.9, "tensor": [[-1.98, -0.35, 0.41], [-0.4, -1.83, -0.52], [0.55, -0.48, -1.9]]}, {"site": "Se3", "mean": -1.93, "tensor": [[-1.8, 0.42, 0.51], [0.37, -2.08, 0.59], [0.31, 0.42, -1.92]]}], "infrared_active_frequencies_cm-1": [66, 73, 86, 92, 98, 112, 127, 163, 182, 195, 208, 215, 222, 225, 231, 238, 240, 243], "permittivity_that_each_adds": [0.03, 0.08, 0.06, 0.04, 0.05, 0.22, 0.03, 0.03, 0.03, 0.2, 0.34, 0.13, 0.26, 0.24, 0.41, 0.31, 0.2, 0.14], "other_optical_frequencies_cm-1": [], "highest_polar_longitudinal_frequency_cm-1": 264}, "ground_state": {"method": "r²SCAN+rVV10", "program": "dft", "energy_above_hull_meV_per_atom": 15, "magnetic_order": "antiferromagnetic"}, "notes_on_the_results": {"notes": ["Those differ slightly, which adds to the error of any difference between the runs, and can by itself fail a check.", "Perturbation theory here doesn't take r²SCAN with spin, so the electronic permittivity is PBEsol+U's, on the same structure. HSE06 gave no electronic permittivity. The response to a field didn't converge with the k-points of our usual mesh, and no finer one was run. So PBEsol stood in for HSE06, with a U of 3.9 eV on Mn. In our tests PBEsol+U's value was 8 to 34% above HSE06's in seven magnets, and 81% in one with a narrow gap, so it doesn't compare well with another crystal's in HSE06.", "Of the 2.79 that the ions add to the mean permittivity, 0.41 comes from the vibration at 231 cm⁻¹ (kinetic energy 52% Se and 45% Ga), 0.34 from that at 208 cm⁻¹ (43% Se, 38% Ga and 11% Mn) and 0.31 from that at 238 cm⁻¹ (60% Ga and 35% Se). The lowest vibration that adds 0.1 or more is at 112 cm⁻¹ (50% Se, 31% Ga and 17% Te), and adds 0.22. The polar vibrations' mean frequency, weighted by what each adds and taken over inverse squares, is 166 cm⁻¹. That leaves out those under 73 cm⁻¹, which together add only 0.03.", "The lowest optical vibration's kinetic energy is 37% Se, 32% Te, 18% Mn and 12% Ga, and the highest one's 58% Ga and 41% Se.", "For comparison, the crystal was relaxed again and calculated wholly in PBEsol, with a U of 3.9 eV on Mn, without dispersion forces. Its volume there is 0.1% larger. Its gap on the k-mesh is then 1.54 eV. That gives a mean electronic permittivity of 8.05 and a static one of 10.9, with the lowest vibration at 63 cm⁻¹. That relaxation, and any run in PBEsol with phonons or Berry phases, count in this record's times, but not in its values.", "A separate calculation in HSE06, on the structure that is given, and free to go on to a finer k-mesh, gave a mean electronic permittivity of 6.70."]}, "run_times": {"this_property": ["r²SCAN+rVV10 finite-difference Γ-point phonons with their ground state (14 atoms, 48 k-points, spin-polarised): 15 min on 16 vCPUs (AMD EPYC).", "r²SCAN+rVV10 single point with Berry-phase polarisation, 43 runs (14 atoms, 75 k-points, spin-polarised): 21 to 44 s each on 16 vCPUs, summing to 21 min.", "HSE06 single point (14 atoms, 12 k-points, spin-polarised): 47 s on 16 vCPUs (AMD EPYC).", "HSE06 DFPT permittivity and Born charges with their ground state (14 atoms, 12 k-points, spin-polarised): 17 min on 32 vCPUs (AMD EPYC).", "PBEsol+U single point (14 atoms, 32 k-points, spin-polarised): 34 s on 4 vCPUs (AMD EPYC).", "PBEsol+U single point, 2 runs (14 atoms, 126 k-points, spin-polarised): 16 to 31 s each on 16 vCPUs (AMD EPYC).", "PBEsol+U single point with band energies, 6 runs (14 atoms, 126 k-points, spin-polarised): from 16 s (bands at 8 k-points) to 54 s (bands at 116 k-points) on 16 vCPUs (AMD EPYC), summing to 3.2 min.", "PBEsol+U DFPT permittivity and Born charges with their ground state (14 atoms, 12 k-points, spin-polarised): 91 s on 16 vCPUs (AMD EPYC).", "PBEsol+U DFPT permittivity and Born charges with their ground state (14 atoms, 48 k-points, 100-point k-mesh for the density and further k-points of its own for the field's response, spin-polarised): 3.8 min on 16 vCPUs (AMD EPYC).", "PBEsol+U relaxation (14 atoms, 32 k-points, spin-polarised, 5 steps): 18 s on 16 vCPUs (AMD EPYC).", "PBEsol+U DFPT Γ-point phonons, permittivity and Born charges with their ground state (14 atoms, 48 k-points, 100-point k-mesh for the density and further k-points of its own for the field's response, spin-polarised): 4.7 min on 16 vCPUs (AMD EPYC).", "Together these used 23 vCPU-hours."]}}